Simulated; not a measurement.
{"formula": "Li2Mn3I8", "space_group": "R-3m", "property": "refractive index and optical absorption", "method": {"name": "r²SCAN+U+rVV10 by independent particles, moved to HSE06's gap, without excitons, local fields, phonons or spin–orbit coupling", "program": "dft", "known_error": "We have no test on magnets, and in our tests on 54 other crystals with direct gaps over 1.2 eV, it missed the refractive index measured below the gap by 3% on average."}, "notes": ["In a magnet one shift for all transitions is crude, and those within an ion's own shell, which colour many such crystals, are missing. Local fields would lower the index and the absorption most for light polarised perpendicular to its layers. In our tests on four layered semiconductors, that index less the one within the layers was 0.2 to 0.6 too high, so a large birefringence may be half the real one, and a small one many times too small or of the wrong sign. If p, d or f levels of I form a band edge, spin–orbit coupling mixes them, which can brighten a weak or forbidden transition, though not one that parity forbids.", "Spin–orbit coupling, which is left out, narrows the band gap by an estimated 0.31 eV, and may move the onsets by as much. A solar cell's efficiency could be far from this one.", "The onsets share the error of HSE06's gap. We have no test on such magnets, and in our tests on 44 magnetic insulators of 3d metals HSE06 missed the measured gap by 0.7 eV on average.", "The remaining notes are on the crystal's structure and ground state.", "In our tests on five chlorides and bromides, the gap in r²SCAN with a U was up to 1.5 eV too narrow.", "With spin–orbit coupling a gap in r²SCAN+U+rVV10 is usually too narrow, so it needn't be nearer the real one than the gap without.", "r²SCAN+U+rVV10 can choose the wrong magnetic order, or give one to a crystal that really has none."], "caution": "The crystal's structure or ground state is in some doubt; see the notes after the results.", "structure": {"cell": {"a": 8.297, "c": 22.064}, "sites": [["Li", "6c", 0, 0, 0.3191], ["Mn", "9d", 0.5, 0, 0.5], ["I", "6c", 0, 0, 0.092], ["I", "18h", 0.1645, 0.8355, 0.2431]], "relaxed_in": "r²SCAN+U+rVV10 (U = 1.7 eV on Mn)", "starting_structure": "a calculated one, made by putting other elements into a structure from the Materials Project or the Crystallography Open Database and relaxing it with the learned potential PET-OMat"}, "values": {"refractive_index_at_long_wavelengths": 2.08, "electronic_permittivity": 4.34, "refractive_index_at_589_nm": 2.16, "birefringence_at_long_wavelengths": 0.0, "birefringence_at_589_nm": 0.0, "abbe_number": 19, "onset_of_direct_absorption_at_1_per_μm_eV": 3.89, "onset_above_band_gap_eV": 0.4, "onset_of_direct_absorption_at_10_per_μm_eV": 4.41, "direct_absorption_at_589_nm_per_μm": 0, "efficiency_of_an_ideal_solar_cell_0.5_μm_thick_by_direct_absorption_percent": 0.2}, "ground_state": {"method": "r²SCAN+U+rVV10", "program": "dft", "energy_above_hull_meV_per_atom": 52, "magnetic_order": "antiferromagnetic"}, "notes_on_the_results": {"notes": ["Every transition is moved up by 0.48 eV, which makes the least direct gap 3.49 eV, as in HSE06. That is also its band gap.", "The transition across r²SCAN+U+rVV10's least direct gap is forbidden or nearly so: its Kane energy 2|p|²/m is under 0.01 eV. The first transition at that point whose mean Kane energy is 1 eV or more lies 0.89 eV higher.", "Direct absorption that is under 1 per μm, but can still matter in a thick piece, begins at the least direct gap of 3.49 eV.", "The polarisations' onsets lie close together: their spread, from where one reaches 1 per μm to where all do, is 0.01 eV.", "Up to 10 eV, the mean ε₂, smoothed by 0.1 eV, has a peak of 7.1 at 8.0 eV.", "The remaining notes are on the crystal's structure and ground state.", "The ground state's band edges weren't searched for again with spin–orbit coupling, so its gap with that may be too wide."]}, "run_times": {"this_property": ["HSE06 single point with band energies (26 atoms, 4 k-points, bands at 2 k-points, spin-polarised): 53 s on 32 vCPUs (Intel Xeon).", "PBEsol+U single point (26 atoms, 4 k-points, spin-polarised): 12 s on 4 vCPUs (Intel Xeon).", "HSE06 single point (26 atoms, 4 k-points, spin-polarised): 27 s on 16 vCPUs (Intel Xeon).", "r²SCAN+U+rVV10 single point with independent-particle optics (26 atoms, 49 k-points, 367 bands, k·p interpolation between the k-points, spin-polarised): 3.5 min on 16 vCPUs (Intel Xeon).", "r²SCAN+U+rVV10 single point with independent-particle optics (26 atoms, 49 k-points, 1 k-point for the optics, 91 empty bands, spin-polarised): 98 s on 16 vCPUs (Intel Xeon).", "Together these used 2.0 vCPU-hours."]}}